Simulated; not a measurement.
{"series": "decomposition of an adsorbed fragment, as the site changes (reaction: SiCl₂* → SiCl* + Cl*; crystal: Si; face: (001)-2×1; cover of the other sites: none; top layers: with its top layer of Ge)", "what_changes": "the site", "about": "These values are gathered from the members' own records, and the series may have further members that aren't given here. A pair of members is compared in the methods that have both. The methods disagree on it if two put it in opposite orders, each by more than any stated margin, and it's otherwise too close to tell if one is within that margin. Signs are counted likewise. A percentage is null where the mean size is within the margin. Agreement between methods doesn't show that they're right.", "quantities": [{"quantity": "the barrier from the lowest earlier minimum on the surface to the saddle, in eV", "methods_and_checks": ["Plane-wave PAW DFT on slabs in the DFT code, with no zero-point terms. A learned potential proposed the structures, r²SCAN+rVV10 converged them, and any other method is a single point on those. This sort of step missed our check against measurements. Against a barrier that we estimated from the measured lifetime of SiH₃ on Si(001) and an assumed prefactor, with zero-point terms added and the lowest of our mechanisms, r²SCAN+rVV10 was 0.34 eV too low (36% of its size). On the same structures the error was 0.34 eV (37%) in HSE06-D3(BJ), 0.53 eV (56%) in rev-vdW-DF2, 0.40 eV (43%) in RPBE. RPBE has no dispersion term, so can put a state that dispersion binds, as it does a large adsorbed molecule, far too high. The methods' agreement is therefore also counted without it."], "members": [{"member": "bridging neighbouring atoms of two dimers in one row (Ge and Ge)", "r²SCAN+rVV10": 0.73, "HSE06-D3(BJ)": 0.72, "rev-vdW-DF2": 0.63, "RPBE": 0.65}, {"member": "bridging the two atoms of one dimer (Ge and Ge)", "r²SCAN+rVV10": 0.9, "HSE06-D3(BJ)": 0.93, "rev-vdW-DF2": 0.7, "RPBE": 0.78}], "agreement": {"margin": 0.03, "all methods but RPBE": {"on_each_member's_sign": {"agree": 2, "disagree": 0}, "on_each_pair's_order": {"agree": 1, "disagree": 0}}, "all methods": {"on_each_member's_sign": {"agree": 2, "disagree": 0}, "on_each_pair's_order": {"agree": 1, "disagree": 0}}, "HSE06-D3(BJ) against r²SCAN+rVV10": {"on_each_member's_sign": {"agree": 2, "disagree": 0}, "on_each_pair's_order": {"agree": 1, "disagree": 0}, "mean_difference": 0.01, "mean_absolute_difference_as_percent_of_the_mean_size": 2.5, "mean_absolute_difference_in_changes_between_members_as_percent_of_their_mean_size": 23.5}, "rev-vdW-DF2 against r²SCAN+rVV10": {"on_each_member's_sign": {"agree": 2, "disagree": 0}, "on_each_pair's_order": {"agree": 1, "disagree": 0}, "mean_difference": -0.15, "mean_absolute_difference_as_percent_of_the_mean_size": 18.4, "mean_absolute_difference_in_changes_between_members_as_percent_of_their_mean_size": 58.8}, "RPBE against r²SCAN+rVV10": {"on_each_member's_sign": {"agree": 2, "disagree": 0}, "on_each_pair's_order": {"agree": 1, "disagree": 0}, "mean_difference": -0.1, "mean_absolute_difference_as_percent_of_the_mean_size": 12.3, "mean_absolute_difference_in_changes_between_members_as_percent_of_their_mean_size": 23.5}}}, {"quantity": "the largest rise on the whole way from the reactants to the products, any desorption included, in eV", "methods_and_checks": ["Plane-wave PAW DFT on slabs in the DFT code, with no zero-point terms. A learned potential proposed the structures, r²SCAN+rVV10 converged them, and any other method is a single point on those. This sort of step missed our check against measurements. Against a barrier that we estimated from the measured lifetime of SiH₃ on Si(001) and an assumed prefactor, with zero-point terms added and the lowest of our mechanisms, r²SCAN+rVV10 was 0.34 eV too low (36% of its size). On the same structures the error was 0.34 eV (37%) in HSE06-D3(BJ), 0.53 eV (56%) in rev-vdW-DF2, 0.40 eV (43%) in RPBE. RPBE has no dispersion term, so can put a state that dispersion binds, as it does a large adsorbed molecule, far too high. The methods' agreement is therefore also counted without it."], "members": [{"member": "bridging neighbouring atoms of two dimers in one row (Ge and Ge)", "r²SCAN+rVV10": 0.73, "HSE06-D3(BJ)": 0.72, "rev-vdW-DF2": 0.63, "RPBE": 0.65}, {"member": "bridging the two atoms of one dimer (Ge and Ge)", "r²SCAN+rVV10": 0.9, "HSE06-D3(BJ)": 0.93, "rev-vdW-DF2": 0.7, "RPBE": 0.78}], "agreement": {"margin": 0.03, "all methods but RPBE": {"on_each_member's_sign": {"agree": 2, "disagree": 0}, "on_each_pair's_order": {"agree": 1, "disagree": 0}}, "all methods": {"on_each_member's_sign": {"agree": 2, "disagree": 0}, "on_each_pair's_order": {"agree": 1, "disagree": 0}}, "HSE06-D3(BJ) against r²SCAN+rVV10": {"on_each_member's_sign": {"agree": 2, "disagree": 0}, "on_each_pair's_order": {"agree": 1, "disagree": 0}, "mean_difference": 0.01, "mean_absolute_difference_as_percent_of_the_mean_size": 2.5, "mean_absolute_difference_in_changes_between_members_as_percent_of_their_mean_size": 23.5}, "rev-vdW-DF2 against r²SCAN+rVV10": {"on_each_member's_sign": {"agree": 2, "disagree": 0}, "on_each_pair's_order": {"agree": 1, "disagree": 0}, "mean_difference": -0.15, "mean_absolute_difference_as_percent_of_the_mean_size": 18.4, "mean_absolute_difference_in_changes_between_members_as_percent_of_their_mean_size": 58.8}, "RPBE against r²SCAN+rVV10": {"on_each_member's_sign": {"agree": 2, "disagree": 0}, "on_each_pair's_order": {"agree": 1, "disagree": 0}, "mean_difference": -0.1, "mean_absolute_difference_as_percent_of_the_mean_size": 12.3, "mean_absolute_difference_in_changes_between_members_as_percent_of_their_mean_size": 23.5}}}, {"quantity": "the reaction energy, in eV", "methods_and_checks": ["Plane-wave PAW DFT on slabs in the DFT code, with no zero-point terms. A learned potential proposed the structures, r²SCAN+rVV10 converged them, and any other method is a single point on those. This sort of step missed our check against measurements. Against a barrier that we estimated from the measured lifetime of SiH₃ on Si(001) and an assumed prefactor, with zero-point terms added and the lowest of our mechanisms, r²SCAN+rVV10 was 0.34 eV too low (36% of its size). On the same structures the error was 0.34 eV (37%) in HSE06-D3(BJ), 0.53 eV (56%) in rev-vdW-DF2, 0.40 eV (43%) in RPBE. RPBE has no dispersion term, so can put a state that dispersion binds, as it does a large adsorbed molecule, far too high. The methods' agreement is therefore also counted without it."], "members": [{"member": "bridging neighbouring atoms of two dimers in one row (Ge and Ge)", "r²SCAN+rVV10": 0.07, "HSE06-D3(BJ)": 0.06, "rev-vdW-DF2": 0.04, "RPBE": 0.19}, {"member": "bridging the two atoms of one dimer (Ge and Ge)", "r²SCAN+rVV10": 0.44, "HSE06-D3(BJ)": 0.45, "rev-vdW-DF2": 0.28, "RPBE": 0.41}], "agreement": {"margin": 0.03, "all methods but RPBE": {"on_each_member's_sign": {"agree": 2, "disagree": 0}, "on_each_pair's_order": {"agree": 1, "disagree": 0}}, "all methods": {"on_each_member's_sign": {"agree": 2, "disagree": 0}, "on_each_pair's_order": {"agree": 1, "disagree": 0}}, "HSE06-D3(BJ) against r²SCAN+rVV10": {"on_each_member's_sign": {"agree": 2, "disagree": 0}, "on_each_pair's_order": {"agree": 1, "disagree": 0}, "mean_difference": 0.0, "mean_absolute_difference_as_percent_of_the_mean_size": 3.9, "mean_absolute_difference_in_changes_between_members_as_percent_of_their_mean_size": 5.4}, "rev-vdW-DF2 against r²SCAN+rVV10": {"on_each_member's_sign": {"agree": 2, "disagree": 0}, "on_each_pair's_order": {"agree": 1, "disagree": 0}, "mean_difference": -0.095, "mean_absolute_difference_as_percent_of_the_mean_size": 37.3, "mean_absolute_difference_in_changes_between_members_as_percent_of_their_mean_size": 35.1}, "RPBE against r²SCAN+rVV10": {"on_each_member's_sign": {"agree": 2, "disagree": 0}, "on_each_pair's_order": {"agree": 1, "disagree": 0}, "mean_difference": 0.045, "mean_absolute_difference_as_percent_of_the_mean_size": 29.4, "mean_absolute_difference_in_changes_between_members_as_percent_of_their_mean_size": 40.5}}}]}